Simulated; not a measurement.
{"what": "The passage of one K atom through monolayer h-BN with a divacancy.", "series": ["Metals through monolayer h-BN with a divacancy (the metal changes)", "K through openings in monolayer h-BN (the opening changes)", "K through sheets with a divacancy (the sheet changes)"], "method": "Plane-wave PAW DFT in our DFT code, with a smooth cutoff about 510 eV, Gaussian smearing of 0.01 eV, a dipole correction and a search for lower electronic states at each minimum and top. Structures, and every value that names no other method, are from r²SCAN+rVV10 on Γ alone, at its own lattice constant. The values of HSE06+rVV10, rev-vdW-DF2, RPBE are single points at those structures, and not their own minima or saddles. HSE06's rVV10 has our DFT code's own fitted damping. RPBE has no dispersion. The periodic cell is neutral, with one guest, and the sheet free-standing, with no substrate, metal film or field. Energies are static, with no zero-point or thermal terms, and with collinear spin and no spin–orbit coupling.", "search": "The learned potential PET-MAD-S 1.6 proposed the structures: it dropped the atom on up to ten spots of each face (or of one, where they're alike) and put it at 16 random places in the sheet, all within 2.5 Å of the defect's middle, and relaxed 15 ways through, of which 1 had its minima relaxed in DFT. The minima and tops given here were then relaxed in r²SCAN+rVV10, with every atom free and the cell fixed, the tops by a climbing elastic band. The atom was also dropped into the widest channel in r²SCAN+rVV10 itself. The path is the lowest over all those hops, which may be joined through copies by symmetry. Hops that looked far lower than the highest weren't climbed. No path was tried on which the atom stays behind in place of one of the sheet's, so a lower route may exist.", "lab_check": "The barriers are unchecked, as we found no measured one for a metal's passage through a known opening. Against related measurements, mostly on supported sheets or bulk crystals, r²SCAN+rVV10 missed two of our marks. Taking a top under the free atom's energy plus 0.3 eV as passable, it gave 4 of 5 reported outcomes (3 of them inferred with DFT's help), but not the only one that was blocked, Au at bilayer silica. For K on graphene it gave a binding 46% (0.46 eV) stronger, and a height just over 7% lower, than those on graphite, against marks of 25% and 7%. It met our marks on 6 bond lengths in graphene's holes (1.2% off on average; 4 are EXAFS fits of N-doped carbon powders) and on adatoms' sites and magnetism (5 of 6 right, but not Co's site).", "known_errors": "The search can miss a lower path or minimum. A second one, with other random starts and twice the effort, moved 5 of 58 random cases' barriers by over 0.1 eV: one down by 0.4 eV (53%), and four up by 8 to 14%. Another learned potential led DFT to a barrier over 0.1 eV lower in 2 of 27 (by 4 to 5%), and to such a deeper minimum in 1 of 28 (by 7% of its binding). Cells about twice as large moved 10 barriers by 0.05 eV on average (1.5% of their mean, but 45% of the smallest), and their binding energies by up to 7%, though the cases that depend most on the k-mesh weren't among them. In 4 cases VASP, on the same structures, differed by up to 0.02 eV in the barrier (at most 8%) and up to 0.13 eV in the binding energy (29% of that one).", "definitions": "A minimum counts if the guest has pulled none of the sheet's atoms from its place and lies within 3.3 Å of the defect's axis, or else only where no other was found. A landing is the lowest such one that an atom dropped from that side relaxed into, which can lie within the sheet, or at which the proposed paths stopped at over 0.5 Å from the middle on that side, if the way from there has the same top. A barrier is the path's top over that landing, so it leaves out the energy to get away again afterwards. The binding energy is the free atom's and the empty sheet's, less that of the deepest minimum that counts, which needn't lie on the path. A height is over the sheet's middle plane, as that lies about the atom. The solid metal is bcc K.", "empty_sheet": {"cell": "B35N35", "unstrained_lattice_constant_A": 2.499, "faces_are_alike": true, "widest_straight_channel_radius_to_the_nuclei_A": 1.9, "buckling_A": 0.02, "cell_moment_muB": {"r²SCAN+rVV10": 0.0, "HSE06+rVV10": 0.0, "rev-vdW-DF2": 0.0, "RPBE": 0.0}, "highest_filled_and_lowest_empty_level_from_the_upper_vacuum_eV": {"r²SCAN+rVV10": [-6.04, -4.43], "HSE06+rVV10": [-6.59, -4.02]}, "about": "This is the lowest form that was found from starts near the plain cut. One whose atoms have hopped to other sites could be lower.", "largest_move_as_the_opening_relaxed_A": 0.24}, "free_atom_moment_muB": {"r²SCAN+rVV10": 1.0, "HSE06+rVV10": 1.0, "rev-vdW-DF2": 1.0, "RPBE": 1.0}, "energies": {"barrier_from_above_eV": {"r²SCAN+rVV10": 4.84, "HSE06+rVV10": 4.93, "rev-vdW-DF2": 4.64, "RPBE": 4.78}, "binding_energy_eV": {"r²SCAN+rVV10": 3.82, "HSE06+rVV10": 3.76, "rev-vdW-DF2": 3.69, "RPBE": 3.32}, "top_over_the_free_atom_eV": {"r²SCAN+rVV10": 1.03, "HSE06+rVV10": 1.17, "rev-vdW-DF2": 0.95, "RPBE": 1.46}, "deepest_minimum_over_the_solid_metal_eV": {"r²SCAN+rVV10": -2.9}, "top_over_the_solid_metal_eV": {"r²SCAN+rVV10": 1.95}, "deepest_minimum_over_an_adatom_on_the_perfect_sheet_eV": {"r²SCAN+rVV10": -3.62, "HSE06+rVV10": -3.57, "rev-vdW-DF2": -3.48, "RPBE": -3.39}, "top_over_an_adatom_on_the_perfect_sheet_eV": {"r²SCAN+rVV10": 1.22, "HSE06+rVV10": 1.36, "rev-vdW-DF2": 1.16, "RPBE": 1.38}}, "agreement": {"barrier_from_above": "The 4 functionals span 0.29 eV (6% of r²SCAN+rVV10's value), and agree on the sign.", "binding_energy": "The 4 functionals span 0.50 eV (13% of r²SCAN+rVV10's value), and agree on the sign.", "top_over_the_free_atom": "The 4 functionals span 0.51 eV (50% of r²SCAN+rVV10's value), and agree on the sign."}, "rates": {"about": "log₁₀ of the passages a second of an atom at the upper landing, by Arrhenius's law with an assumed, and not calculated, attempt frequency of 10¹³ per second. It leaves out getting away on the far side, and the atom's leaving by easier ways.", "at_100_C": {"r²SCAN+rVV10": -52.4, "HSE06+rVV10": -53.6, "rev-vdW-DF2": -49.7, "RPBE": -51.6, "spread_in_decades": 3.9}, "at_400_C": {"r²SCAN+rVV10": -23.2, "HSE06+rVV10": -23.9, "rev-vdW-DF2": -21.7, "RPBE": -22.8, "spread_in_decades": 2.2}}, "landing_from_above": {"height_A": 2.21, "nearest_neighbours_A": {"N": [2.61, 2.61]}, "guest_hirshfeld_moment_muB": 0.0, "guest_bader_charge_e": 0.87, "largest_move_of_a_sheet_atom_A": 0.33, "cell_moment_muB": {"r²SCAN+rVV10": 1.0, "HSE06+rVV10": 1.0, "rev-vdW-DF2": 1.0, "RPBE": 1.0}, "highest_filled_and_lowest_empty_level_from_the_upper_vacuum_eV": {"r²SCAN+rVV10": [-4.6, -2.8], "HSE06+rVV10": [-5.26, -2.51]}}, "top_of_the_path": {"height_A": 0.0, "nearest_neighbours_A": {"N": [2.18, 2.18, 2.77, 2.77, 2.78], "B": [2.52, 2.52, 2.6, 2.6, 2.62, 2.62]}, "guest_hirshfeld_moment_muB": 0.07, "guest_bader_charge_e": 0.75, "largest_move_of_a_sheet_atom_A": 1.21, "cell_moment_muB": {"r²SCAN+rVV10": 1.0, "HSE06+rVV10": 1.0, "rev-vdW-DF2": 1.0, "RPBE": 1.0}, "highest_filled_and_lowest_empty_level_from_the_upper_vacuum_eV": {"r²SCAN+rVV10": [-4.86, -4.32], "HSE06+rVV10": [-5.09, -4.23]}, "energy_of_bending_the_sheet_alone_eV": 2.07}, "path": {"about": "From above to below, in r²SCAN+rVV10. Energies count from the landing from above, and the images' include the smearing's entropy.", "steps": [{"minimum_eV": 0.0, "height_A": 2.21, "nearest_neighbours_A": {"N": [2.61, 2.61]}}, {"hop": "climbed", "top_eV": 4.84, "images_height_A": [2.21, 2.15, 1.97, 1.19, 0.0, -1.22, -1.98, -2.17, -2.21], "images_eV": [0.0, 0.08, 0.67, 2.78, 4.84, 2.7, 0.65, 0.07, 0.0], "images_cell_moment_muB": [1.0, 1.0, 1.0, 1.0, 1.0, 1.0, 1.0, 1.0, 1.0]}, {"minimum_eV": 0.0, "height_A": -2.21, "nearest_neighbours_A": {"N": [2.61, 2.61]}}], "crosses_this_far_from_the_axis_A": 0.7}, "structures": {"about": "Cartesian positions in Å, from r²SCAN+rVV10, of the guest and of 24 of the sheet's atoms about its way.", "cell": [[14.996, 0.0, 0.0], [-7.498, 12.987, 0.0], [0.0, 0.0, 14.0]], "empty": ["B -1.95 2.53 0.00", "N -0.71 1.88 0.00", "N -1.90 3.98 0.00", "B 1.90 -3.95 0.00", "B 0.79 -1.63 0.00", "N 1.93 -2.51 0.00", "B 1.81 0.13 0.00", "N 3.14 -0.41 0.00", "B 0.60 2.41 0.00", "N 1.81 1.63 0.00", "B -0.63 4.66 0.00", "N 0.61 3.90 0.00", "B 3.19 -1.84 0.00", "B 4.37 0.33 0.00", "B 3.07 2.43 0.00", "N -4.39 -0.34 0.00", "B -4.35 -1.78 0.00", "N -3.07 -2.48 0.00", "B -3.17 0.42 0.00", "N -1.98 -0.32 -0.01", "N -3.20 1.85 0.00", "B -0.57 -3.87 0.00", "B -1.79 -1.72 0.00", "N -0.51 -2.38 0.00"], "landing_from_above": ["K -0.35 0.20 2.32", "B -1.91 2.52 0.17", "N -0.69 1.84 0.32", "N -1.90 3.98 0.07", "B 1.89 -3.96 -0.07", "B 0.77 -1.65 0.00", "N 1.92 -2.51 -0.07", "B 1.81 0.16 0.00", "N 3.14 -0.41 -0.07", "B 0.56 2.43 0.12", "N 1.80 1.64 0.06", "B -0.63 4.66 0.03", "N 0.61 3.92 0.04", "B 3.19 -1.84 -0.09", "B 4.37 0.34 -0.07", "B 3.06 2.44 0.01", "N -4.39 -0.34 0.06", "B -4.35 -1.78 0.03", "N -3.09 -2.49 0.04", "B -3.14 0.39 0.17", "N -1.94 -0.32 0.32", "N -3.18 1.83 0.15", "B -0.58 -3.87 0.01", "B -1.83 -1.70 0.11", "N -0.52 -2.38 0.05"], "top_of_the_path": ["K -0.63 0.37 0.00", "B -1.88 2.60 0.47", "N -0.68 2.21 1.16", "N -1.89 4.02 0.17", "B 1.90 -3.98 -0.14", "B 0.77 -1.72 -0.17", "N 1.93 -2.54 -0.11", "B 1.88 0.19 0.17", "N 3.16 -0.40 0.11", "B 0.58 2.59 0.64", "N 1.77 1.69 0.35", "B -0.62 4.71 0.18", "N 0.64 4.00 0.27", "B 3.18 -1.84 0.00", "B 4.39 0.35 0.14", "B 3.07 2.46 0.22", "N -4.42 -0.37 -0.17", "B -4.39 -1.82 -0.18", "N -3.14 -2.55 -0.27", "B -3.19 0.33 -0.47", "N -2.26 -0.51 -1.16", "N -3.05 1.76 0.00", "B -0.60 -3.89 -0.22", "B -1.96 -1.80 -0.64", "N -0.57 -2.38 -0.35"]}, "run_times": ["relaxation with r²SCAN+rVV10 in our DFT code (2 atoms): 4 s on 8 vCPUs (AMD EPYC).", "starting structures, relaxed by the learned potential PET-MAD-S 1.6 (70 atoms): 67 s on 4 vCPUs (AMD EPYC).", "r²SCAN+rVV10 relaxations in our DFT code, with searches for lower electronic states, 21 runs (70 to 71 atoms): 45 to 192 s each on 16 vCPUs (AMD EPYC, Intel Xeon).", "a search for resting places and paths, by the learned potential PET-MAD-S 1.6 (71 atoms): 614 s on 8 vCPUs (AMD EPYC).", "r²SCAN+rVV10 climbing elastic band in our DFT code, with a search for lower electronic states at its top (71 atoms): 705 s on 16 vCPUs (Intel Xeon).", "single points in our DFT code, with searches for lower electronic states, by r²SCAN+rVV10, rev-vdW-DF2, RPBE, 4 runs (1 to 71 atoms): 69 to 147 s each on 16 vCPUs (AMD EPYC, Intel Xeon).", "HSE06+rVV10 single point in our DFT code, started from r²SCAN+rVV10's, with searches for lower electronic states, 4 runs (1 to 71 atoms): 12 to 25 s each on one H200.", "single points in our DFT code, with searches for lower electronic states, by r²SCAN+rVV10 (70 atoms): 46 s on 16 vCPUs (AMD EPYC).", "r²SCAN+rVV10 relaxation of the solid metal in our DFT code (1 atoms): 16 s on 8 vCPUs (AMD EPYC)."]}